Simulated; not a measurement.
{"formula": "GaP", "space_group": "F-43m", "property": "the gap in a hybrid that is tuned to an exact condition in this crystal", "method": {"name": "an optimally tuned hybrid, starting from the crystal as relaxed in r²SCAN", "program": "Our DFT code; Quantum ESPRESSO 7.5 and the patched development version 8.0dev_s227 for the tuning; Wannier90 4.0.3", "run_in": "an optimally tuned hybrid with spin–orbit coupling", "in_general": "It is a PBE-based variant of Wing et al.'s hybrid (arXiv:2012.03278). Exact exchange has a share 1/ε∞ at long range. At short range it is tuned until removing an electron from a valence Wannier function costs its level's depth. Elements beyond Ni bring spin–orbit coupling. On 16 simple solids' measured cells, ours missed measured gaps by 0.13 eV on average, 0.4 at worst, allowing for omitted zero-point motion. Quantum ESPRESSO gives the energies, Wannier90 the function, pydefect the images' term and our DFT code the bands. Our own scripts find the share and the function's level and spread, and take spin–orbit coupling and off-mesh edges from a simpler hybrid.", "caveats": ["With r²SCAN's permittivity in place of a hybrid's, this version's gaps lay 0.1 eV under the published method's on average in 16 solids, and 0.3 eV under at most."]}, "notes": ["The crystal as relaxed in r²SCAN was calculated, with no atom moved, in a hybrid based on PBE whose share of exact exchange changes smoothly with the distance between electrons, from one value to another, and is half-way at 1.3 Å. That distance, set by a range parameter of 0.2 per bohr, is held fixed. Quantum ESPRESSO and Wannier90 tuned the share, and our DFT code gave the bands."], "values": {"band_gap_by_the_optimally_tuned_hybrid_in_eV": 2.31, "excess_of_the_least_direct_gap_over_the_band_gap_by_the_optimally_tuned_hybrid_in_eV": 0.47, "tuned_share_of_exact_exchange_at_short_range_in_%": 22.6, "spread_of_the_Wannier_function_that_it's_tuned_on_in_Å²": 3.49}, "structure": {"cell": {"a": 5.451}, "sites": [["Ga", "4a", 0, 0, 0], ["P", "4c", 0.25, 0.25, 0.25]], "relaxed_in": "r²SCAN", "starting_structure": "a measured one from the Crystallography Open Database"}, "notes_on_the_results": {"notes": ["At long range the share is 10.7%, the inverse of the electronic permittivity, which by perturbation theory in r²SCAN is 9.36.", "The share at short range was tuned on a Wannier function of the topmost isolated valence bands (3 per formula unit), the one whose mean level was highest in a first trial. Its centre is 0.46 Å from P, and its spread is 3.49 Å².", "In exact theory, taking an electron out of the highest filled level costs just that level's depth. A solid's bands are too spread out to show whether a hybrid obeys this, so it is asked of the function. In a cell of 40 atoms, with 0.24 eV added for the hole's periodic images, taking the electron out cost 0.04 eV more than the depth at a share of 20%, and 0.02 eV less than the depth at a share of 24%. A straight line through those gives the tuned share, 22.6%. An error of a tenth in the images' term would move that by 1.5 points.", "Band gap in the tuned hybrid, with spin–orbit coupling: 2.31 eV, indirect, from Γ to a point near k = (0.85, 0, 0). The least direct gap is 2.79 eV, at Γ. Without the coupling the band gap is 2.35 eV. Here k is in the reciprocal axes of the conventional cell."]}, "run_times": {"this_calculation": ["Our DFT code, r²SCAN DFPT permittivity and Born charges with their ground state (2 atoms, 7×7×7 k-mesh, 8×8×8 k-mesh for the field's response in a reduced basis): 25 s on 4 vCPUs (Intel Xeon).", "pydefect, image-charge correction: 2 s on 4 vCPUs (AMD EPYC).", "Our DFT code, PBE-based global hybrid single point with band energies (2 atoms, 6×6×6 k-mesh, bands at 2 k-points): 4 s on 16 vCPUs (Intel Xeon).", "Our DFT code, range-separated hybrid single point (2 atoms, 6×6×6 k-mesh): 3 s on 16 vCPUs (Intel Xeon).", "Our DFT code, r²SCAN+SOC single point with band energies (2 atoms, 5×5×5 k-mesh, with a search for the band edges over many further k-points): 4 s on 4 vCPUs (Intel Xeon).", "Our DFT code, PBE-based global hybrid+SOC single point with band energies (2 atoms, 6×6×6 k-mesh, bands at 1 k-point): 26 s on 16 vCPUs (Intel Xeon)."]}}